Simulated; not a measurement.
{"formula": "Cs3PO3S", "space_group": "P2_1/m", "property": "electric field gradients and quadrupole couplings", "method": {"name": "r²SCAN", "program": "dft", "known_error": "In our tests on 74 crystals, 83 quadrupole couplings of various elements lay typically 10% from the measured ones, and within 25% four times in five, though small ones can be far off."}, "notes": ["The gradients are for atoms at rest. Vzz is the tensor's principal value of largest size. A coupling is the size of eQVzz/h, for the isotope's tabulated quadrupole moment Q (Stone, IAEA, INDC(NDS)-0833, 2021). A site's number counts its element's sites in the structure's order.", "The remaining notes are on the crystal's structure and ground state.", "The gap in r²SCAN is typically 20 to 30% too narrow, by our tests."], "structure": {"cell": {"a": 6.788, "b": 6.281, "c": 9.423, "beta": 98.58}, "sites": [["Cs", "2e", 0.1808, 0.25, 0.027], ["Cs", "2e", 0.2465, 0.25, 0.5065], ["Cs", "2e", 0.712, 0.25, 0.241], ["P", "2e", 0.8213, 0.25, 0.7081], ["O", "2e", 0.7163, 0.25, 0.5522], ["O", "4f", 0.0515, 0.5485, 0.2578], ["S", "2e", 0.6015, 0.25, 0.8449]], "relaxed_in": "r²SCAN", "starting_structure": "a guess, made by putting other elements into another crystal's structure, and relaxing or resizing it with learned potentials"}, "values": {"sites": {"Cs1": {"Vzz_1e21_V_per_m2": 8.3, "asymmetry": 0.52, "isotope": "133Cs", "quadrupole_coupling_size_MHz": 0.689, "highest_NQR_line_MHz": 0.143}, "Cs2": {"Vzz_1e21_V_per_m2": 6.37, "asymmetry": 0.13, "isotope": "133Cs", "quadrupole_coupling_size_MHz": 0.528, "highest_NQR_line_MHz": 0.113}, "Cs3": {"Vzz_1e21_V_per_m2": 2.89, "asymmetry": 0.73, "isotope": "133Cs", "quadrupole_coupling_size_MHz": 0.24, "highest_NQR_line_MHz": 0.048}, "P": {"Vzz_1e21_V_per_m2": 3.53, "asymmetry": 0.11}, "O1": {"Vzz_1e21_V_per_m2": 7.86, "asymmetry": 0.14, "Vzz_axis": "towards a neighbouring P", "isotope": "17O", "quadrupole_coupling_size_MHz": 4.87, "highest_NQR_line_MHz": 1.45}, "O2": {"Vzz_1e21_V_per_m2": 7.92, "asymmetry": 0.14, "Vzz_axis": "towards a neighbouring P", "isotope": "17O", "quadrupole_coupling_size_MHz": 4.91, "highest_NQR_line_MHz": 1.47}, "S": {"Vzz_1e21_V_per_m2": 14.4, "asymmetry": 0.02, "isotope": "33S", "quadrupole_coupling_size_MHz": 24.2, "highest_NQR_line_MHz": 12.1}}}, "ground_state": {"method": "r²SCAN", "program": "dft", "energy_above_hull_meV_per_atom": 0, "magnetic_order": "none"}, "notes_on_the_results": {"notes": ["By Löwdin's projections, O1's p orbital along the axis of Vzz holds 1.54 electrons, and the two across it 1.75 each on average; O2's p orbital along the axis of Vzz holds 1.54 electrons, and the two across it 1.75 each on average. These counts move charge from anions to cations, so they compare only between sites with like neighbours, and to about 0.03 electron. In our tests such counts followed large changes of a gradient, but not always those of about 10%."]}, "run_times": {"this_property": ["r²SCAN single point with electric field gradients (16 atoms, 96 k-points): 6 s on 16 vCPUs (AMD EPYC).", "r²SCAN single point (16 atoms, 96 k-points): 6 s on 16 vCPUs (AMD EPYC).", "Together these used 3.2 vCPU-minutes."]}}